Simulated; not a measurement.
{"formula": "CsCu(BF4)2", "space_group": "R-3", "property": "spin–orbit splittings at the band edges", "method": {"name": "r²SCAN with spin–orbit coupling", "program": "dft", "known_error": "In our tests on 11 semiconductors with no atom heavier than tellurium, r²SCAN's split-off energies were typically 5% under the measured ones (in Carrier and Wei, arXiv:cond-mat/0403409), while its gaps are usually too narrow, and its spin splittings have had only one test against measurement (Sakano et al., arXiv:1205.3005)."}, "notes": ["The bands, and so the gap, were made self-consistent with spin–orbit coupling, with no atom moved.", "The crystal has an inversion, which with time reversal keeps every level twofold, so no band's spins are split.", "Coordinates of k are in the reciprocal axes of the conventional cell.", "The remaining notes are on the crystal's structure and ground state.", "r²SCAN puts Cu's and Ag's filled d levels too high, so such a compound's gap is typically 1 to 2 eV too narrow, and can close."], "values": {"r²SCAN_gap_without_the_coupling_eV": 2.16, "r²SCAN_gap_with_the_coupling_eV": 2.12, "valence_top_at": "zone-boundary point k = (0, 0, 1.5)", "conduction_bottom_at": "Γ", "valence_spin_splitting_meV": 0, "valence_spin_splitting_coefficient_α_eV_Å": 0, "conduction_spin_splitting_meV": 0, "conduction_spin_splitting_coefficient_α_eV_Å": 0}, "structure": {"cell": {"a": 5.114, "c": 23.525}, "sites": [["Cs", "3a", 0, 0, 0], ["Cu", "3b", 0, 0, 0.5], ["B", "6c", 0, 0, 0.239], ["F", "6c", 0, 0, 0.2991], ["F", "18f", 0.014, 0.2668, 0.2204]], "relaxed_in": "r²SCAN", "starting_structure": "a calculated one from the Alexandria database"}, "ground_state": {"method": "r²SCAN", "program": "dft", "energy_above_hull_meV_per_atom": 55, "magnetic_order": "none"}, "notes_on_the_results": {"notes": ["Without the coupling, neither edge is a threefold level that lies clear of the other bands, so no split-off energy is given."]}, "run_times": {"this_property": ["r²SCAN+SOC single point with band energies (12 atoms, 49 k-points, with a search for the band edges over many further k-points): 13 s on 16 vCPUs (Intel Xeon)."]}}